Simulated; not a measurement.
{"formula": "Ta3MoMn2", "space_group": "P4/mmm", "property": "optical response and colour of a metal", "method": {"name": "r²SCAN", "program": "dft", "known_error": "In our tests on 21 metals, its reflectance near 633 nm missed the measured one by 4 percentage points in the median, but by 19 to 28 in copper, TiN and AuAl₂, and in an earlier test by 38 in VN."}, "notes": ["The spectrum is that of independent particles, without local fields or spin–orbit coupling. The free electrons' damping isn't calculated, but taken as 0.1 eV. The transitions between bands are smeared by 0.1 eV, and their lifetimes, which would smooth peaks and dips, are left out.", "A reflectance is a flat surface's at normal incidence, and the colour is that of its mirror reflection in daylight. They and ε are means over polarisations. The film is free-standing and has that mean ε, and the sunlight is AM1.5G. The sphere is far smaller than the wavelength, and a value for a range is a mean over photon energy.", "These are the figures of the magnetic order that is given, and can change much with that order. The plasma energy and colour can be far off if the moments are false.", "The lowest plasmon is taken as the first energy at which ε₁ rises through zero with an ε₂ under 2, or under 5 if that zero is sharp. The strongest peak of energy loss can lie far higher. Over 8 eV ε₁ often grazes zero, so the plasmon can be many eV wide, and another zero could have counted. Its energy hasn't been tested against measurement."], "caution": "The crystal's structure or ground state is in some doubt; see the notes after the results.", "values": {"unscreened_plasma_energy_of_free_electrons_eV": 5.21, "least_unscreened_plasma_energy_over_polarisations_eV": 4.49, "polarisation_of_plasmon_and_onset": "across c", "lowest_plasmon_eV": 22.18, "interband_onset_eV": null, "reflectance_percent": {"450 nm": 59, "550 nm": 59, "633 nm": 58, "650 nm": 58}, "permittivity_at_633_nm": {"ε1": 10, "ε2": 33}, "interband_ε2": {"0.5 eV": 18, "0.75 eV": 30, "1 eV": 29, "1.25 eV": 26, "1.5 eV": 29, "2 eV": 33, "3 eV": 24, "5 eV": 17}, "colour_CIELAB": {"L*": 81, "a*": -1, "b*": 0, "C*": 1}, "sunlight_absorbed_by_an_opaque_piece_percent": 41, "daylight_through_a_10_nm_film_percent": 13, "width_of_hyperbolic_range_eV": 0.0, "absorption_of_a_small_sphere_in_water_um2_per_um3": {"400 to 700 nm": 8.5, "700 to 1350 nm": 3.8}, "mean_interband_ε2_from_800_to_2500_nm": 27}, "structure": {"cell": {"a": 3.104, "c": 9.359}, "sites": [["Ta", "1a", 0, 0, 0], ["Ta", "2g", 0, 0, 0.3239], ["Mo", "1d", 0.5, 0.5, 0.5], ["Mn", "2h", 0.5, 0.5, 0.1605]], "relaxed_in": "r²SCAN", "starting_structure": "a calculated one from the Alexandria database"}, "ground_state": {"method": "r²SCAN", "program": "dft", "energy_above_hull_meV_per_atom": 53, "magnetic_order": "ferromagnetic", "kind_of_order_is_decided_in_this_method": false}, "notes_on_the_results": {"notes": ["The free electrons' plasma energy is 5.21 eV (5.5 across c and 4.5 along c). The plasmon is given for light polarised across c, where the crystal conducts best. That polarisation's ε₁ first rises through zero at 0.89 eV, but with an ε₂ of 32 that is too damped to count as a plasmon. The lowest zero that is sharp, or has little loss, is the plasmon at 22.18 eV.", "Up to 8 eV, the mean ε₂ of the transitions between bands has local peaks of 31 at 0.9 eV, 33 at 1.9 eV and 21 at 4.7 eV. For light polarised across c, the ε₂ of the transitions between bands is already over 1 at 0.3 eV, the lowest energy that is looked at, so no onset is given. A clear window, in which it stays under 1 just above the plasmon, is looked for only where the plasmon lies under 5 eV.", "The absorption of a small sphere of it in water has no strong, clear peak between 0.5 and 5 eV, but rises to 32 μm² per μm³ by 5 eV. The sphere's plasmon needs ε₁ near −3.5 and a small ε₂.", "From 2.68 eV to 2.89 eV, ε₁ is negative for one polarisation and positive for another, and that is the widest of several such stretches. But to count as hyperbolic it has to be larger in size than ε₂ in both, and no such range is 0.05 eV wide. Within that stretch it comes nearest at 2.81 eV, where ε is −0.75 + 26i across c and 0.87 + 28i along c.", "The remaining notes are on the crystal's structure and ground state.", "The magnetic order is undecided, since the lowest states are too close to rank with confidence. DFT often gives a metal weak moments that the real one lacks, so this one's may not be real."]}, "run_times": {"this_property": ["r²SCAN single point with independent-particle optics (6 atoms, 968 k-points, 484-point k-mesh for the optics, 102 bands, k·p interpolation between the k-points, spin-polarised): 3.4 min on 4 vCPUs (Intel Xeon)."]}}